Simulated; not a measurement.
{"formula": "Y4GePTe2", "space_group": "P2/m", "property": "orbital make-up of the electronic states", "method": {"name": "r²SCAN+rVV10, with Löwdin's projections of the states", "program": "our DFT code", "known_error": "In our tests on 61 crystals, our DFT code and VASP agreed within 0.05 eV on a centre and 1 point on a share nine times in ten, but another choice of orbitals often changes a share by 10 to 60% of itself, and typically moves a centre by 0.1 eV, or by 0.3 for an early metal's d and 0.7 for a metal's p."}, "notes": ["Our DFT code projects the states on free atoms' orbitals, made orthogonal by Löwdin's method, and our own script averages over energy, so counts and shares are approximate.", "A shell's centre is the mean energy of the middle 80% of its filled states, over all its element's atoms, and its marks are the means around their 10% and 90% points. Its count includes its share of the bonds, so a formally empty shell has one too.", "Energies are from the Fermi level, and states are counted down to −17 eV. A shell may have gaps between its marks, so its centre is a mean and needn't be a level. Weight in a distant band can pull a mark far out, and the centre too.", "Densities of states are of both spins, and are converged to about 5%, except beside narrow peaks and in dips. Those at the Fermi level are averaged over about 0.1 eV, so beside a steep edge they take in its tail.", "The rest of the states lies in shells that aren't named, such as most elements' outer s, or in no orbital, as between the atoms. Most metals' empty p shells aren't projected on, so their neighbours' counts and shares take in part of that weight.", "The d shell of Y is wide enough to take in part of the neighbours' states, so its weight in the filled states and at the Fermi level can be too high.", "These states are calculated without spin–orbit coupling, which would split Te 5p."], "structure": {"cell": {"a": 7.228, "b": 4.176, "c": 7.434, "beta": 109.02}, "sites": [["Y", "2m", 0.2621, 0, 0.785], ["Y", "2n", 0.2407, 0.5, 0.2178], ["Ge", "1a", 0, 0, 0], ["P", "1e", 0.5, 0.5, 0], ["Te", "1f", 0, 0.5, 0.5], ["Te", "1g", 0.5, 0, 0.5]], "relaxed_in": "r²SCAN+rVV10", "starting_structure": "a calculated one from the Alexandria database"}, "values": {"filled_shells": {"Y 4d": {"electrons_per_atom": 2.0, "centre_eV": null, "lower_mark_eV": null, "upper_mark_eV": -0.8}, "Ge 4s": {"electrons_per_atom": 1.3, "centre_eV": -8.39, "lower_mark_eV": -8.6, "upper_mark_eV": -7.4}, "Ge 4p": {"electrons_per_atom": 3.3, "centre_eV": -1.9, "lower_mark_eV": -3.6, "upper_mark_eV": -1.3}, "P 3p": {"electrons_per_atom": 4.0, "centre_eV": -3.24, "lower_mark_eV": -4.5, "upper_mark_eV": -2.4}, "Te 5s": {"electrons_per_atom": 1.6, "centre_eV": -12.29, "lower_mark_eV": -12.7, "upper_mark_eV": -11.7}, "Te 5p": {"electrons_per_atom": 4.6, "centre_eV": -3.92, "lower_mark_eV": -5.1, "upper_mark_eV": -2.5}}, "states_at_the_fermi_level_per_eV_per_atom": 0.27, "mean_states_per_eV_per_atom_in_ranges_from_the_fermi_level": {"−1.5 to 0 eV": 0.2, "−0.3 to 0 eV": 0.22, "0 to 0.3 eV": 0.35, "0 to 1.5 eV": 0.43}, "shares_at_the_fermi_level_percent": {"Y 4d": 83, "Te 5p": 6, "Ge 4p": 4, "P 3p": 2, "the rest": 5}, "states_at_the_fermi_level_per_eV_per_atom_of_its_element": {"Y 4d": 0.45, "Ge 4s": 0.002, "Ge 4p": 0.086, "P 3p": 0.046, "Te 5s": 0.002, "Te 5p": 0.065}}, "ground_state": {"method": "r²SCAN+rVV10", "program": "our DFT code", "energy_above_hull_meV_per_atom": 3, "magnetic_order": "none"}, "notes_on_the_results": {"notes": ["Part of Y 4d lies far down, among the s bands, which pull its lower mark down to −8.6 eV, and can pull its centre too, which comes out at −3.18 eV, so neither is given as a value.", "Within 1.5 eV of the Fermi level the density of states, per eV and atom and averaged over about 0.1 eV, is highest (0.71) at the lower end of that range. Within 1.5 eV of the Fermi level it is lowest (0.062) at −0.75 eV."]}, "run_times": {"this_property": ["Our DFT code, r²SCAN+rVV10 single point with density of states (8 atoms, 225 k-points, 1,600-point k-mesh for the density of states): 34 s on 16 vCPUs (AMD EPYC)."]}}